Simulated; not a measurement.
{"formula": "K2NiCr2Se6", "space_group": "C2/m", "property": "effective masses", "method": {"name": "r²SCAN without spin–orbit coupling or phonons, as the bare bands' conductivity masses, averaged over each edge's carriers at 300 K", "program": "The DFT code and BoltzTraP2 26.3.1"}, "notes": ["A carrier's mass is the harmonic mean over directions.", "The distance to the next band is the least at one k-point, among the states within 0.1 eV of the edge.", "The moments are held in their order, which a real crystal may have lost at 300 K. Another order, even of nearly the same energy, can halve or double a heavy mass.", "The remaining notes are on the crystal's structure and ground state.", "r²SCAN can choose the wrong magnetic order, or give one to a crystal that really has none."], "caution": "Some of these results are doubtful; see the notes after them.", "values": {"electron_mass_mₑ": 3.5, "electron_masses_by_direction_mₑ": {"along b": 2.9, "at 8° from the normal to the bc plane": 3.2, "at 8° from c": 5.4}, "electron_density_of_states_mass_mₑ": 6.7, "effective_density_of_conduction_states_at_300_K_per_cm3": 4.4e+20, "distance_to_the_next_conduction_band_of_its_spin_eV": 0.0, "hole_mass_mₑ": 0.93, "hole_masses_by_direction_mₑ": {"along b": 0.5, "along a": 0.85, "normal to the ab plane": 24}, "hole_density_of_states_mass_mₑ": 1.9, "effective_density_of_valence_states_at_300_K_per_cm3": 6.4e+19, "distance_to_the_next_valence_band_of_its_spin_eV": 0.0}, "structure": {"cell": {"a": 6.388, "b": 10.992, "c": 7.941, "beta": 105.84}, "sites": [["K", "4g", 0, 0.1714, 0], ["Ni", "2c", 0, 0, 0.5], ["Cr", "4h", 0, 0.3338, 0.5], ["Se", "4i", 0.2596, 0, 0.3238], ["Se", "8j", 0.2202, 0.1596, 0.6728]], "relaxed_in": "r²SCAN", "starting_structure": "a calculated one from the Alexandria database"}, "ground_state": {"method": "r²SCAN", "program": "dft", "energy_above_hull_meV_per_atom": 25, "magnetic_order": "antiferromagnetic"}, "notes_on_the_results": {"notes": ["The gap of these bands, 0.49 eV, is well under HSE06's, 0.88, but HSE06 can overstate the gaps of such compounds, so either may be the nearer.", "The real crystal may be a metal, without these band edges.", "The magnetic cell is twice as large as the crystal's primitive cell. That folds the bands, so the next band can be the same one, brought from another wavevector.", "The remaining notes are on the crystal's structure and ground state.", "Without a U, the gap in r²SCAN of a compound with moments on an open d shell can be several times too narrow."], "on_the_method": {"known_error": "We have no test on magnets or on bands as narrow as its electrons', whose masses depend strongly on the functional, and whose real carriers often hop as small polarons."}}, "run_times": {"this_property": ["r²SCAN single point with band energies, 7 runs (22 atoms, 80 k-points, spin-polarised): from 36 s (bands at 1 k-point) to 4.7 min (bands at 320 k-points) on 16 vCPUs (Intel Xeon), summing to 18 min.", "BoltzTraP2, band interpolation and Boltzmann transport (22 atoms, 14 bands, 786 irreducible k-points): 26 s on 4 vCPUs (Intel Xeon).", "Together these used 4.8 vCPU-hours."]}}